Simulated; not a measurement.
{"formula": "Nd2Re3B6", "space_group": "C2/c", "property": "electric field gradients and quadrupole couplings", "method": {"name": "r²SCAN", "program": "our DFT code", "known_error": "In our tests on 74 crystals, 83 quadrupole couplings of various elements lay typically 10% from the measured ones, and within 25% four times in five, though small ones can be far off."}, "notes": ["The gradients are for atoms at rest. Vzz is the tensor's principal value of largest size. A coupling is the size of eQVzz/h, for the isotope's tabulated quadrupole moment Q (Stone, IAEA, INDC(NDS)-0833, 2021). A site's number counts its element's sites in the structure's order. The gradients are calculated with harder PAW data than usual, which can change the gradients at elements other than Re by about a tenth.", "Spin–orbit coupling is left out, which can move the gradients at and beside Re. In our tests it moved some heavy elements' by next to nothing, and Bi's in Bi₂Se₃ by over half.", "In our tests on five metals of lanthanides with 4f in the core, each relaxed in both codes, our DFT code's and VASP's gradients at atoms other than the lanthanide and Pt differed by up to a quarter, and small ones and their asymmetries by more.", "Any hyperfine field from the 4f moments of Nd is left out.", "The remaining notes are on the crystal's structure and ground state.", "Nd is calculated as trivalent, with its 4f electrons held in the core, so their moment and levels are left out. Its PAW file is pslibrary's, regenerated with an added f projector that was set by agreement with VASP.", "The ground state's values with spin–orbit coupling are our DFT code's without it, plus the changes that VASP finds in r²SCAN, since our DFT code can't add it with our PAW files that hold 4f electrons in the core."], "caution": "Some of these results are doubtful; see the notes after them.", "values": {"sites": {"Nd": {"Vzz_1e21_V_per_m2": null}, "Re1": {"Vzz_1e21_V_per_m2": -7.08, "asymmetry": 0.51, "Vzz_axis": "towards a neighbouring B", "isotope": "187Re", "quadrupole_coupling_size_MHz": 332, "highest_NQR_line_MHz": 95.2}, "Re2": {"Vzz_1e21_V_per_m2": -27.7, "asymmetry": 0.69, "Vzz_axis": "at 14° to its shortest bond (to B)", "isotope": "187Re", "quadrupole_coupling_size_MHz": 1297, "highest_NQR_line_MHz": 361}, "B1": {"Vzz_1e21_V_per_m2": -0.65, "asymmetry": 0.59, "isotope": "11B", "quadrupole_coupling_size_MHz": 0.635, "highest_NQR_line_MHz": 0.335}, "B2": {"Vzz_1e21_V_per_m2": -0.63, "asymmetry": 0.3, "isotope": "11B", "quadrupole_coupling_size_MHz": 0.617, "highest_NQR_line_MHz": 0.313}, "B3": {"Vzz_1e21_V_per_m2": 1.26, "asymmetry": 0.52, "isotope": "11B", "quadrupole_coupling_size_MHz": 1.24, "highest_NQR_line_MHz": 0.646}}}, "structure": {"cell": {"a": 6.8, "b": 10.61, "c": 7.592, "beta": 91.02}, "sites": [["Nd", "8f", 0.2324, 0.1741, 0.1741], ["Re", "4e", 0, 0.9161, 0.25], ["Re", "8f", 0.1026, 0.408, 0.4123], ["B", "8f", 0.1051, 0.0453, 0.4669], ["B", "8f", 0.1283, 0.2134, 0.5205], ["B", "8f", 0.1972, 0.4543, 0.1322]], "relaxed_in": "r²SCAN", "starting_structure": "a calculated one from the Materials Project"}, "ground_state": {"method": "r²SCAN", "program": "our DFT code", "energy_above_hull_meV_per_atom": 0, "magnetic_order_without_4f_moments": "none"}, "notes_on_the_results": {"notes": ["In 10²¹ V/m², Vzz comes out as −16.6 (asymmetry 0.95) at Nd. That isn't given as a value, since the 4f electrons are frozen as a round shell, which leaves out their own gradient.", "By Löwdin's projections, Re1's d orbitals hold 5.85 electrons, and dxy + dx²−y² − (dxz + dyz)/2 − dz² is +0.04, with z along the axis of Vzz; Re2's d orbitals hold 5.83 electrons, and dxy + dx²−y² − (dxz + dyz)/2 − dz² is −0.06, with z along the axis of Vzz. These counts move charge from anions to cations, so they compare only between sites with like neighbours, and to about 0.03 electron. A positive imbalance makes Vzz more positive, but uneven p orbitals, which aren't counted, often outweigh it.", "At B1, B2 and B3, a coarser mesh of k-points may change the gradient by up to a quarter, or by 0.04 × 10²¹ V/m² where it is small.", "Where the asymmetry is near 1, Vzz's sign and axis say little."]}, "run_times": {"this_property": ["Our DFT code, r²SCAN single point with electric field gradients, 2 runs (22 atoms, 800 eV cutoff): 80 s (700 k-points) and 98 s (360 k-points) on 16 vCPUs (AMD EPYC).", "Our DFT code, r²SCAN single point (22 atoms, 360 k-points): 28 s on 16 vCPUs (AMD EPYC).", "Together these used 55 vCPU-minutes."]}}